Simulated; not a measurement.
{"formula": "Ba3In2P4", "space_group": "C2/c", "property": "relaxed structure and formation energy", "method": {"name": "r²SCAN+rVV10", "program": "dft", "known_error": "On compounds with a large volume per atom in our tests, it missed measured formation enthalpies by 0.06 eV per atom and volumes by 1.7% on average. Its competing phases and elements may have used one too. Put on one zero, their energies agreed within 0.13 meV per atom in nine of ten, but about one magnetic run in fifty ended in another state."}, "notes": ["A learned potential took the relaxation's first steps, and DFT finished it. No distortion of lower symmetry was looked for, except any that an order of spins or orbitals brings, so the crystal may be unstable against one.", "The hull is built from a list of measured and predicted phases of these elements, in the same method. Most of those were relaxed by a learned potential and then loosely by DFT, which in a few left the potential's cell as it was.", "A label such as Ba1 counts that element's sites, in the structure's order.", "The formation energy is relative to bcc Ba, fcc In and black P (measured enthalpies usually start from red P or else from white P, which lies higher).", "The gap in r²SCAN+rVV10 is typically 20 to 30% too narrow, by our tests."], "structure": {"cell": {"a": 14.012, "b": 10.871, "c": 7.07, "beta": 90.14}, "sites": [["Ba", "4e", 0, 0.0989, 0.25], ["Ba", "8f", 0.1225, 0.3705, 0.5438], ["In", "8f", 0.2037, 0.1224, 0.9158], ["P", "8f", 0.1162, 0.3253, 0.027], ["P", "8f", 0.1581, 0.0854, 0.568]], "relaxed_in": "r²SCAN+rVV10", "before_relaxation": {"source": "a calculated one from the Materials Project", "space_group": "C2/c", "cell": {"a": 14.126, "b": 10.948, "c": 7.144, "beta": 90.32}, "sites": [["Ba", "4e", 0, 0.0991, 0.25], ["Ba", "8f", 0.123, 0.3708, 0.5453], ["In", "8f", 0.2036, 0.1223, 0.9153], ["P", "8f", 0.1175, 0.3247, 0.0263], ["P", "8f", 0.1585, 0.0843, 0.5696]]}}, "values": {"formation_energy_eV_per_atom": -1.027, "energy_above_hull_meV_per_atom": 0, "cohesive_energy_eV_per_atom": 3.93, "band_gap_eV": 1.48, "gap_is_direct": true, "least_direct_gap_eV": 1.48, "density_g_per_cm3": 4.72, "volume_Å3_per_atom": 29.92, "magnetic_order": "none", "dimensions_of_bonding": 3, "is_polar": false, "nearest_neighbours_Å": {"In–P": 2.57, "Ba–P": 3.14}, "neighbours": {"Ba1": "6 P (2 at 3.16, 2 at 3.25 and 2 at 3.35 Å) [BaP₆ octahedron, angles 77 to 104°]", "Ba2": "6 P at 3.14 to 3.69 Å and 1 In at 3.68 Å [BaP₆ octahedron, uneven bonds, angles 78 to 107°]", "In": "4 P at 2.57 to 2.64 Å [InP₄ tetrahedron, angles 102 to 119°]", "P1": "2 In at 2.62 and 2.64 Å (77° apart) and 5 Ba at 3.31 to 3.69 Å", "P2": "2 In at 2.57 and 2.58 Å (118° apart) and 4 Ba at 3.14 to 3.25 Å"}, "shortest_distances_of_other_pairs_Å": {"In–In": 3.28, "Ba–Ba": 4.0}, "lowest_mixture_of_other_formulas": [{"formula": "BaIn2P2", "space_group": "P2_1/m", "share_of_atoms": 0.417, "formation_energy_eV_per_atom": -0.771, "structure_is_from": "the Materials Project"}, {"formula": "Ba3InP3", "space_group": "Pnma", "share_of_atoms": 0.389, "formation_energy_eV_per_atom": -1.162, "structure_is_by_analogy": true}, {"formula": "Ba3P4", "space_group": "Fdd2", "share_of_atoms": 0.194, "formation_energy_eV_per_atom": -1.186, "structure_is_from": "the Materials Project"}], "energy_above_that_mixture_meV_per_atom": -24}, "notes_on_the_results": {"notes": ["Through its 6 P, Ba1 shares faces with 2 Ba, edges with 2 Ba and 4 In, and corners with 10 Ba (Ba–P–Ba 119 to 147°) and 4 In. Through its 6 P, Ba2 shares a face with 1 Ba, edges with 6 Ba and 3 In, and corners with 7 Ba (Ba–P–Ba 119 to 164°) and 6 In. Through its 4 P, In shares edges with 5 Ba and 1 In, and corners with 8 Ba and 2 In (In–P–In 118°).", "Learned potentials relaxed some other structures of this formula and put them higher, and DFT didn't calculate them, so one may still be lower. The nearest is in space group Pnnm, and is estimated to lie about 15 meV per atom higher.", "The relaxed crystal is itself among the listed phases, one from the Materials Project, and the Materials Project or the COD lists a sample in its space group.", "No moments survive from a start with parallel spins.", "The band gap is direct, at Γ."]}, "run_times": {"relaxation_and_ground_state": ["r²SCAN+rVV10 single point, 2 runs (18 atoms): 11 s (24 k-points, spin-polarised) and 11 s (90 k-points) on 16 vCPUs (AMD EPYC).", "r²SCAN+rVV10 relaxation (18 atoms, 24 k-points, 5 steps): 14 s on 16 vCPUs (AMD EPYC).", "r²SCAN+rVV10 single point with band energies, 3 runs (18 atoms, 24 k-points): from 8 s (bands at 15 k-points) to 16 s (bands at 58 k-points) on 16 vCPUs (AMD EPYC), summing to 34 s.", "Together these used 19 vCPU-minutes."]}}